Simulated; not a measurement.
{"material": "amorphous Zn₇₁Hf₂₉ oxide", "family": "amorphous oxide semiconductors", "design": {"base": "Zn", "second": "Hf", "second_percent": 29, "third": null, "third_percent": 0, "fourth": null, "fourth_percent": 0}, "nominal_atomic_percent": {"Hf": 12.66, "O": 56.33, "Zn": 31.0}, "method": "One cell of this glass, which learned potentials quenched from the melt and DFT then relaxed. One cell's values scatter about the glass's. Springs kept the hot anions from pairing. So fast a quench leaves more disorder than a real glass has, and the composition may really crystallise or unmix. VASP then calculated the cells in r²SCAN+rVV10 at one k-point, without spin. A cell counts as relaxed if no force is over 0.15 eV/Å. A learned potential proposes how the ions follow a strain or a field, and directions in which it slides are pinned. That can leave one cell's modulus a fifth too high. The moduli are Voigt's averages, an upper bound. Neighbours are counted within 1.32 times the cation's usual distance to its three nearest anions, and their means are over the cations. The mean bond length averages each kind of bond's median. The formation energy is from the elements' crystals and molecules, whose runs had their own cutoff and k-meshes, with no correction. The electrons' responses are plain r²SCAN's. ε∞ is from our DFT code, by perturbation theory on a 3×3×3 mesh, with the cells as VASP had relaxed them. The ions' part of κ is VASP's, with Born charges from a finite field at one k-point. The spectrum is VASP's, of independent electrons on a 3×3×3 mesh, with the empty bands raised by HSE06's shift. Tauc's line is fitted where α is 30,000 to 200,000 per cm, and no gap is given where it ends well below the cells' lowest transitions. The index is at 633 nm, from our DFT code's ε∞, with that spectrum's dispersion.", "check_against_measurements": {"summary": "Against measurements on dense films and bulk glasses of oxides and oxynitrides, this method's mean error, and its root-mean-square error in a change, were: density 1% low and 5% (45 cases); Young's modulus 18% low and 21% (29 cases); index 1% high and 3% (34 cases); dielectric constant κ 3% low and 37% (76 cases); Tauc gap 13% low and 23% (31 cases, and 1 with no value). Over amorphous materials of all sorts, they were 1% high and 2% for 50 bond lengths, and 1% high and 13% for 53 coordination numbers. No formation energy or thermal conductivity was compared. Those cases had ε∞ from VASP's finite field at one k-point, so the index and κ with our DFT code's ε∞ haven't been compared with measurements.", "properties": {"density": {"bar": "met", "least_change_taken_as_resolved": "12%"}, "Young's modulus": {"bar": "missed, with an error in a change of 21% (23% among films), against a bar of 11% and 64% for predicting no change", "least_change_taken_as_resolved": "26%"}, "refractive index": {"bar": "missed, with an error in a change of 4.1% among films, against a bar of 3.5% and 19% for predicting no change", "least_change_taken_as_resolved": "7%"}, "dielectric constant κ": {"bar": "missed, with an error in a change of 37% (45% among films), against a bar of 15% and 90% for predicting no change", "least_change_taken_as_resolved": "57%"}, "mean bond length": {"bar": "missed, with an error in a change of 2.7% among films, against a bar of 2% and 22% for predicting no change", "least_change_taken_as_resolved": "4%"}, "mean coordination number": {"bar": "missed, with an error in a change of 13% (15% among films), against a bar of 10% and 69% for predicting no change", "least_change_taken_as_resolved": "17%"}}}, "atoms_in_the_cell": {"Hf": 13, "O": 58, "Zn": 32}, "density_g_per_cm3": 6.977, "youngs_modulus_gpa": 105.356, "mean_coordination": 4.778, "mean_bond_length_angstrom": 2.021, "formation_energy_ev_per_atom": -2.332, "static_dielectric_constant": 15.138, "refractive_index": 2.056, "bulk_modulus_gpa": 111.933, "shear_modulus_gpa": 39.221, "electronic_dielectric_constant": 4.086, "hse06_gap_between_levels_at_gamma_ev": 3.295, "failures": [], "structure_from_the_learned_potential": {"cubic_cell_side_angstrom": 10.872, "positions_angstrom": {"Hf": [[6.757, 6.988, 4.989], [0.667, 10.47, 3.452], [5.918, 9.323, 0.123], [4.95, 2.705, 1.211], [2.836, 1.709, 6.032], [3.668, 4.234, 8.864], [1.015, 6.133, 9.5], [8.061, 3.842, 9.824], [10.072, 1.297, 9.882], [5.187, 1.424, 8.877], [2.96, 9.561, 8.265], [6.474, 6.882, 8.9], [6.628, 4.186, 6.653]], "O": [[8.352, 8.043, 4.563], [4.395, 8.113, 8.34], [10.045, 5.276, 9.622], [6.548, 2.994, 8.552], [1.688, 9.652, 1.799], [1.278, 3.97, 1.934], [3.971, 2.638, 7.572], [3.238, 1.524, 1.495], [7.178, 8.763, 9.498], [0.805, 6.426, 0.671], [6.83, 3.118, 0.444], [5.532, 7.259, 10.79], [8.635, 0.262, 10.808], [6.924, 7.603, 7.061], [5.965, 0.442, 10.462], [9.487, 2.851, 0.26], [8.387, 0.907, 2.852], [6.216, 6.512, 3.1], [4.544, 1.757, 4.96], [2.106, 3.405, 5.152], [3.14, 6.723, 2.78], [4.264, 9.886, 3.322], [10.499, 4.659, 6.454], [1.027, 1.012, 10.519], [1.487, 8.83, 4.636], [0.418, 1.351, 2.48], [6.251, 0.163, 7.637], [5.744, 1.278, 2.346], [4.332, 4.295, 2.123], [7.448, 2.602, 5.783], [4.214, 2.862, 10.186], [3.508, 0.22, 9.311], [8.95, 6.178, 1.814], [7.49, 5.775, 10.459], [4.951, 8.087, 5.42], [2.983, 5.544, 10.334], [9.65, 10.693, 8.374], [0.007, 6.125, 3.816], [3.502, 10.502, 6.599], [3.92, 9.235, 0.439], [2.09, 0.674, 4.433], [1.064, 1.64, 7.185], [7.04, 9.33, 1.708], [5.045, 5.477, 8.149], [9.865, 3.294, 3.768], [6.84, 10.366, 4.989], [9.966, 9.287, 2.727], [9.946, 8.505, 10.662], [2.348, 6.606, 6.023], [9.345, 2.682, 8.603], [1.061, 9.573, 7.525], [1.873, 8.086, 9.616], [10.792, 7.195, 7.898], [10.089, 0.203, 4.99], [7.864, 5.337, 5.474], [5.259, 5.268, 5.507], [1.807, 4.673, 8.241], [7.715, 5.223, 8.088]], "Zn": [[9.585, 2.274, 2.082], [7.372, 1.246, 1.148], [3.672, 7.436, 10.262], [0.966, 7.985, 6.39], [4.201, 6.726, 6.641], [1.566, 4.877, 6.217], [9.298, 6.67, 10.839], [10.518, 8.949, 8.845], [9.478, 5.812, 7.636], [10.727, 3.037, 7.352], [1.735, 6.909, 4.065], [6.893, 6.222, 1.4], [10.817, 0.134, 6.752], [6.167, 10.367, 3.166], [7.773, 10.477, 8.795], [3.452, 9.37, 4.997], [6.033, 9.341, 6.586], [2.669, 5.289, 1.453], [4.621, 5.488, 3.6], [9.591, 4.917, 4.741], [3.403, 8.572, 2.234], [8.942, 9.639, 1.137], [0.824, 8.378, 0.713], [8.624, 9.957, 4.264], [0.966, 2.95, 3.7], [3.818, 0.943, 3.303], [8.764, 1.84, 4.567], [2.709, 10.861, 0.339], [10.671, 5.218, 1.984], [6.167, 1.154, 5.686], [1.47, 2.273, 1.052], [9.522, 7.425, 3.196]]}}, "structure_relaxed_by_dft": {"cubic_cell_side_angstrom": 10.832, "positions_angstrom": {"Hf": [[6.754, 6.998, 4.999], [0.667, 10.419, 3.444], [5.885, 9.3, 0.136], [4.957, 2.72, 1.224], [2.842, 1.661, 6.031], [3.605, 4.192, 8.815], [0.954, 6.095, 9.442], [8.061, 3.846, 9.78], [10.047, 1.29, 9.81], [5.179, 1.43, 8.878], [2.952, 9.507, 8.263], [6.402, 6.848, 8.872], [6.582, 4.153, 6.638]], "O": [[8.414, 7.989, 4.64], [4.381, 8.038, 8.329], [9.962, 5.251, 9.593], [6.546, 2.978, 8.52], [1.679, 9.619, 1.789], [1.275, 3.961, 1.906], [3.977, 2.609, 7.549], [3.253, 1.532, 1.484], [7.117, 8.734, 9.476], [0.79, 6.405, 0.651], [6.834, 3.115, 0.446], [5.493, 7.221, 10.78], [8.581, 0.271, 10.72], [6.875, 7.597, 7.056], [5.886, 0.48, 10.52], [9.496, 2.84, 0.245], [8.383, 0.856, 2.819], [6.219, 6.527, 3.116], [4.552, 1.756, 4.976], [2.112, 3.349, 5.12], [3.138, 6.708, 2.757], [4.27, 9.863, 3.285], [10.452, 4.639, 6.397], [1.035, 0.997, 10.472], [1.458, 8.781, 4.608], [0.464, 1.356, 2.494], [6.232, 0.16, 7.652], [5.752, 1.34, 2.411], [4.337, 4.33, 2.103], [7.432, 2.592, 5.755], [4.215, 2.888, 10.157], [3.499, 0.236, 9.27], [8.893, 6.143, 1.803], [7.435, 5.758, 10.419], [4.917, 8.044, 5.39], [2.929, 5.515, 10.262], [9.631, 10.651, 8.316], [0.016, 6.073, 3.781], [3.569, 10.411, 6.596], [3.878, 9.187, 0.394], [2.124, 0.589, 4.45], [1.116, 1.633, 7.221], [7.015, 9.284, 1.715], [5.002, 5.416, 8.118], [9.808, 3.283, 3.713], [6.827, 10.292, 4.997], [9.932, 9.239, 2.716], [9.898, 8.492, 10.61], [2.328, 6.578, 6.003], [9.339, 2.693, 8.551], [1.085, 9.551, 7.466], [1.824, 8.053, 9.551], [10.717, 7.164, 7.848], [10.062, 0.223, 4.959], [7.836, 5.336, 5.498], [5.232, 5.244, 5.49], [1.703, 4.57, 8.212], [7.657, 5.216, 8.066]], "Zn": [[9.572, 2.236, 2.05], [7.338, 1.249, 1.14], [3.627, 7.381, 10.237], [0.94, 7.953, 6.354], [4.176, 6.684, 6.614], [1.537, 4.861, 6.112], [9.207, 6.679, 10.789], [10.505, 8.922, 8.8], [9.375, 5.82, 7.497], [0.026, 3.144, 7.479], [1.725, 6.887, 4.024], [6.817, 6.213, 1.388], [10.793, 0.171, 6.716], [6.168, 10.365, 3.168], [7.777, 10.398, 8.742], [3.426, 9.333, 4.952], [5.92, 9.325, 6.588], [2.66, 5.283, 1.433], [4.62, 5.492, 3.604], [9.525, 4.893, 4.695], [3.403, 8.549, 2.211], [8.912, 9.644, 1.137], [0.81, 8.352, 0.701], [8.61, 9.898, 4.278], [0.958, 2.961, 3.672], [3.824, 0.967, 3.303], [8.738, 1.831, 4.545], [2.705, 10.828, 0.344], [10.612, 5.186, 1.936], [6.173, 1.128, 5.707], [1.482, 2.274, 1.028], [9.482, 7.385, 3.176]]}}, "run_times": ["r²SCAN response to a field in our DFT code, 4 runs (101 to 103 atoms): 34 to 35 s each on one H100."]}